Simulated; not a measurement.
{"formula": "C12H16Cl2MnN2O3", "space_group": "P-1", "property": "electric field gradients and quadrupole couplings", "method": {"name": "r²SCAN+rVV10", "program": "dft", "known_error": "In our tests on 74 crystals, none a known magnet or with a U, 83 quadrupole couplings lay typically 10% from the measured ones, but small ones can be far off, and in four salts with nearly degenerate d orbitals Fe's Mössbauer splittings were mostly 1.6 to 3 times too large."}, "notes": ["The gradients are for atoms at rest. Vzz is the tensor's principal value of largest size. A coupling is the size of eQVzz/h, for the isotope's tabulated quadrupole moment Q (Stone, IAEA, INDC(NDS)-0833, 2021). A site's number counts its element's sites in the structure's order.", "The gradients are those of the magnetic state, whose order, uneven filling of the orbitals or slight distortion can give a site a gradient or an asymmetry that the structure's symmetry forbids. Where it makes a site's atoms differ, the largest is given. An NQR line leaves out the hyperfine field of that order, which would split it.", "Our tests had no ²H, and no ¹⁴N in a molecule. Where water or a CH₃, NH₃ or NH₄ group turns, a measured coupling is an average, and can be far smaller.", "The remaining notes are on the crystal's structure and ground state.", "Without a U, the gap in r²SCAN+rVV10 of a compound with moments on an open d shell can be several times too narrow.", "r²SCAN+rVV10 can choose the wrong magnetic order, or give one to a crystal that really has none."], "caution": "Some of these results are doubtful; see the notes after them.", "values": {"sites": {"N1": {"Vzz_1e21_V_per_m2": -7.43, "asymmetry": 0.13, "isotope": "14N", "quadrupole_coupling_size_MHz": 3.67, "highest_NQR_line_MHz": 2.87}, "N2": {"Vzz_1e21_V_per_m2": -7.27, "asymmetry": 0.08, "isotope": "14N", "quadrupole_coupling_size_MHz": 3.59, "highest_NQR_line_MHz": 2.77}, "H1": {"Vzz_1e21_V_per_m2": 3.06, "asymmetry": 0.17, "isotope": "2H", "quadrupole_coupling_size_MHz": 0.212, "highest_NQR_line_MHz": 0.168}, "H2": {"Vzz_1e21_V_per_m2": 2.6, "asymmetry": 0.07, "isotope": "2H", "quadrupole_coupling_size_MHz": 0.18, "highest_NQR_line_MHz": 0.138}, "H3": {"Vzz_1e21_V_per_m2": 2.61, "asymmetry": 0.08, "isotope": "2H", "quadrupole_coupling_size_MHz": 0.18, "highest_NQR_line_MHz": 0.139}, "H4": {"Vzz_1e21_V_per_m2": 2.8, "asymmetry": 0.02, "isotope": "2H", "quadrupole_coupling_size_MHz": 0.193, "highest_NQR_line_MHz": 0.146}, "H5": {"Vzz_1e21_V_per_m2": 2.86, "asymmetry": 0.06, "isotope": "2H", "quadrupole_coupling_size_MHz": 0.197, "highest_NQR_line_MHz": 0.151}, "H6": {"Vzz_1e21_V_per_m2": 2.74, "asymmetry": 0.06, "isotope": "2H", "quadrupole_coupling_size_MHz": 0.189, "highest_NQR_line_MHz": 0.145}, "H7": {"Vzz_1e21_V_per_m2": 2.8, "asymmetry": 0.08, "isotope": "2H", "quadrupole_coupling_size_MHz": 0.194, "highest_NQR_line_MHz": 0.149}, "H8": {"Vzz_1e21_V_per_m2": 2.77, "asymmetry": 0.06, "isotope": "2H", "quadrupole_coupling_size_MHz": 0.191, "highest_NQR_line_MHz": 0.146}, "H9": {"Vzz_1e21_V_per_m2": 2.78, "asymmetry": 0.02, "isotope": "2H", "quadrupole_coupling_size_MHz": 0.192, "highest_NQR_line_MHz": 0.145}, "H10": {"Vzz_1e21_V_per_m2": 2.81, "asymmetry": 0.07, "isotope": "2H", "quadrupole_coupling_size_MHz": 0.194, "highest_NQR_line_MHz": 0.149}, "H11": {"Vzz_1e21_V_per_m2": 2.64, "asymmetry": 0.2, "isotope": "2H", "quadrupole_coupling_size_MHz": 0.182, "highest_NQR_line_MHz": 0.146}, "H12": {"Vzz_1e21_V_per_m2": 3.63, "asymmetry": 0.13, "isotope": "2H", "quadrupole_coupling_size_MHz": 0.251, "highest_NQR_line_MHz": 0.196}, "H13": {"Vzz_1e21_V_per_m2": 2.63, "asymmetry": 0.07, "isotope": "2H", "quadrupole_coupling_size_MHz": 0.182, "highest_NQR_line_MHz": 0.139}, "H14": {"Vzz_1e21_V_per_m2": 2.67, "asymmetry": 0.09, "isotope": "2H", "quadrupole_coupling_size_MHz": 0.185, "highest_NQR_line_MHz": 0.142}, "H15": {"Vzz_1e21_V_per_m2": 2.79, "asymmetry": 0.05, "isotope": "2H", "quadrupole_coupling_size_MHz": 0.193, "highest_NQR_line_MHz": 0.147}, "H16": {"Vzz_1e21_V_per_m2": 3.58, "asymmetry": 0.13, "isotope": "2H", "quadrupole_coupling_size_MHz": 0.248, "highest_NQR_line_MHz": 0.194}, "Mn": {"Vzz_1e21_V_per_m2": -3.4, "asymmetry": 0.3, "isotope": "55Mn", "quadrupole_coupling_size_MHz": 27.1, "highest_NQR_line_MHz": 7.99}, "C1": {"Vzz_1e21_V_per_m2": 3.79, "asymmetry": 0.23}, "C2": {"Vzz_1e21_V_per_m2": 4.01, "asymmetry": 0.02}, "C3": {"Vzz_1e21_V_per_m2": 2.87, "asymmetry": 0.1}, "C4": {"Vzz_1e21_V_per_m2": 2.97, "asymmetry": 0.71}, "C5": {"Vzz_1e21_V_per_m2": 2.9, "asymmetry": 0.71}, "C6": {"Vzz_1e21_V_per_m2": 2.99, "asymmetry": 0.84}, "C7": {"Vzz_1e21_V_per_m2": 2.65, "asymmetry": 0.18}, "C8": {"Vzz_1e21_V_per_m2": 3.09, "asymmetry": 0.05}, "C9": {"Vzz_1e21_V_per_m2": 4.17, "asymmetry": 0.05}, "C10": {"Vzz_1e21_V_per_m2": 2.92, "asymmetry": 0.85}, "C11": {"Vzz_1e21_V_per_m2": 3.59, "asymmetry": 0.29}, "C12": {"Vzz_1e21_V_per_m2": 3.1, "asymmetry": 0.05}, "O1": {"Vzz_1e21_V_per_m2": -16.2, "asymmetry": 0.88, "isotope": "17O", "quadrupole_coupling_size_MHz": 10.0, "highest_NQR_line_MHz": 2.7}, "O2": {"Vzz_1e21_V_per_m2": 15.4, "asymmetry": 0.96, "isotope": "17O", "quadrupole_coupling_size_MHz": 9.54, "highest_NQR_line_MHz": 2.54}, "O3": {"Vzz_1e21_V_per_m2": -14.7, "asymmetry": 0.71, "isotope": "17O", "quadrupole_coupling_size_MHz": 9.1, "highest_NQR_line_MHz": 2.53}, "Cl1": {"Vzz_1e21_V_per_m2": -4.33, "asymmetry": 0.23, "Vzz_axis": "at 89° to its shortest bond (to Mn)", "isotope": "35Cl", "quadrupole_coupling_size_MHz": 8.55, "highest_NQR_line_MHz": 4.31}, "Cl2": {"Vzz_1e21_V_per_m2": 2.09, "asymmetry": 0.57, "Vzz_axis": "at 27° to the line to its nearest atom, an H", "isotope": "35Cl", "quadrupole_coupling_size_MHz": 4.12, "highest_NQR_line_MHz": 2.17}}}, "structure": {"cell": {"a": 7.825, "b": 9.594, "c": 11.196, "alpha": 71.73, "beta": 70.31, "gamma": 75.56}, "sites": [["N", "2i", 0.0073, 0.0025, 0.2664], ["N", "2i", 0.2218, 0.6786, 0.0358], ["H", "2i", 0.0696, 0.3209, 0.6428], ["H", "2i", 0.0979, 0.4458, 0.3086], ["H", "2i", 0.0996, 0.4692, 0.7472], ["H", "2i", 0.1094, 0.7294, 0.5126], ["H", "2i", 0.1392, 0.33, 0.1094], ["H", "2i", 0.2164, 0.1823, 0.3771], ["H", "2i", 0.2703, 0.9964, 0.6884], ["H", "2i", 0.3598, 0.8194, 0.5464], ["H", "2i", 0.3471, 0.3448, 0.8829], ["H", "2i", 0.3808, 0.7924, 0.8624], ["H", "2i", 0.3757, 0.7795, 0.2414], ["H", "2i", 0.3795, 0.5585, 0.402], ["H", "2i", 0.3855, 0.0833, 0.1239], ["H", "2i", 0.427, 0.9742, 0.2741], ["H", "2i", 0.4739, 0.5818, 0.7561], ["H", "2i", 0.4784, 0.3498, 0.5993], ["Mn", "2i", 0.1, 0.8727, 0.118], ["C", "2i", 0.0406, 0.5435, 0.2431], ["C", "2i", 0.0765, 0.8042, 0.5753], ["C", "2i", 0.1048, 0.1471, 0.3628], ["C", "2i", 0.1418, 0.0504, 0.284], ["C", "2i", 0.1573, 0.5514, 0.1048], ["C", "2i", 0.1679, 0.9517, 0.6722], ["C", "2i", 0.1977, 0.4299, 0.0517], ["C", "2i", 0.2162, 0.8547, 0.5929], ["C", "2i", 0.3126, 0.4387, 0.9255], ["C", "2i", 0.3327, 0.6867, 0.9134], ["C", "2i", 0.3363, 0.9964, 0.2119], ["C", "2i", 0.383, 0.5698, 0.8549], ["O", "2i", 0.0374, 0.6735, 0.279], ["O", "2i", 0.3484, 0.8682, 0.1707], ["O", "2i", 0.4323, 0.6499, 0.3573], ["Cl", "2i", 0.2022, 0.0819, 0.9253], ["Cl", "2i", 0.3005, 0.341, 0.4936]], "relaxed_in": "r²SCAN+rVV10", "starting_structure": "a measured one from the Crystallography Open Database"}, "ground_state": {"method": "r²SCAN+rVV10", "program": "dft", "energy_above_hull_meV_per_atom": 185, "magnetic_order": "antiferromagnetic"}, "notes_on_the_results": {"notes": ["By Löwdin's projections, Cl1's p orbital along the axis of Vzz holds 1.94 electrons, and the two across it 1.87 each on average; Cl2's p orbital along the axis of Vzz holds 1.84 electrons, and the two across it 1.91 each on average. These counts move charge from anions to cations, so they compare only between sites with like neighbours, and to about 0.03 electron. In our tests an imbalance of under 0.2 electron followed the gradient poorly.", "Where the asymmetry is near 1, Vzz's sign and axis say little.", "The remaining notes are on the crystal's structure and ground state.", "Its volume ends 6% smaller than in the measured structure from which it began. The calculation leaves out thermal and zero-point expansion."]}, "run_times": {"this_property": ["r²SCAN+rVV10 single point with electric field gradients (72 atoms, 60 k-points, spin-polarised): 3.0 min on 16 vCPUs (Intel Xeon).", "r²SCAN+rVV10 single point (72 atoms, 60 k-points, spin-polarised): 2.5 min on 16 vCPUs (AMD EPYC).", "Together these used 87 vCPU-minutes."]}}